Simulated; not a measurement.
{"formula": "NbCrGe", "space_group": "P-62m", "property": "surface energy and work function", "of": {"face": "(1 0 -1 0)", "termination": "Nb, with Ge at 0.47 Å beneath it as cut"}, "method": {"name": "r²SCAN on a slab", "program": "dft", "known_error": "In our r²SCAN tests on four faces of Fe and Ni, work functions were 0.25 to 1.0 eV too low, and Fe's mean surface energy matched measurement; other magnets' are untested."}, "notes": ["The slab was started in the crystal's magnetic order, and no other was tried at the face.", "The surface stress is rough: in our test on one face of a metal, it went from 0.8 to 1.9 N/m with the mesh and the thickness.", "The moments are sizes, for each element's outermost atoms, however deep those lie. Each is within a sphere whose radius is about 0.4 of its atom's shortest bond, so a change in that bond at the face changes the value by that alone.", "The cut breaks 16.4 Nb–Cr (2.88 Å), 16.4 Nb–Ge (2.71 Å), 16.4 Nb–Nb (3.45 Å) and 8.2 Cr–Ge (2.53 Å) bonds per nm², for the two new faces together.", "The slab is bare and stoichiometric. A learned potential (PET-OMat) chose its cut and starting positions, from which r²SCAN relaxed it. A reconstruction may have been missed, and no other thickness was tried.", "The remaining notes are on the crystal's structure and ground state.", "r²SCAN puts the magnetic metals Cr, Fe and Co too low in energy beside many of their compounds, so one that has been made can seem unstable, most of all where that element is among its competing phases.", "r²SCAN can give a metal moments that are too large, or that the real one lacks, and can choose the wrong order.", "r²SCAN's large moments on Cr made several metals' volumes over 5% too large in our tests."], "caution": "The crystal's structure or ground state is in some doubt; see the notes after the results.", "values": {"surface_energy_J_per_m2": 2.41, "work_function_eV": 4.1, "tensile_surface_stress_averaged_over_directions_N_per_m": 2.1, "outer_atoms_move_out_from_slab_middle_A": {"Nb": -0.3}, "moment_within_spheres_of_topmost_atoms_μB": {"Nb": 0.87, "Cr": 3.12}, "their_moment_within_spheres_in_the_crystal_μB": {"Nb": 0.41, "Cr": 2.68}}, "structure": {"cell": {"a": 6.617, "c": 3.686}, "sites": [["Nb", "3f", 0.4159, 0, 0], ["Cr", "3g", 0.7512, 0, 0.5], ["Ge", "1a", 0, 0, 0], ["Ge", "2d", "1/3", "2/3", 0.5]], "relaxed_in": "r²SCAN", "starting_structure": "a calculated one from the Materials Project", "slab": {"atoms": 18, "thickness_A": 11.5, "surface_cell": {"a": 3.69, "b": 6.62, "gamma": 90.0}}}, "ground_state": {"method": "r²SCAN", "program": "dft", "energy_above_hull_meV_per_atom": 13, "magnetic_order": "ferromagnetic"}, "notes_on_the_results": {"notes": ["The remaining notes are on the crystal's structure and ground state.", "Learned potentials relaxed some other structures of this formula and put them higher, and DFT didn't calculate them, so one may still be lower."]}, "run_times": {"this_property": ["The learned potential PET-OMat, first guess at the structure, which DFT may not use (9 atoms): 9 s on 4 vCPUs (Intel Xeon).", "The learned potential PET-OMat, screening and relaxations of candidate slabs, 3 runs (at most 96 atoms): from 33 s (1 face) to 2.3 min (11 faces) on 16 vCPUs, summing to 3.8 min.", "r²SCAN relaxation in a fixed cell (45 atoms, 25 k-points, spin-polarised, cell with vacuum, 5 steps): 8 s on one H100 GPU.", "r²SCAN single point (45 atoms, 64 k-points, spin-polarised, cell with vacuum): 4.7 min on 16 vCPUs (AMD EPYC).", "r²SCAN single point (9 atoms, 1,728 k-points, spin-polarised): 3.3 min on 4 vCPUs (Intel Xeon 6975P-C).", "r²SCAN relaxation in a fixed cell, 2 runs (spin-polarised, cell with vacuum, 5 steps): 55 s (18 atoms, 60 k-points) and 1.7 min (36 atoms, 36 k-points) on 16 vCPUs (Intel Xeon).", "r²SCAN single point, 4 runs (spin-polarised): from 11 s (9 atoms, 1,458 k-points) to 1.7 min (36 atoms, 81 k-points, cell with vacuum) on 16 vCPUs, summing to 4.3 min.", "Together these used 4.3 vCPU-hours and 8 s of an H100.", "These runs were for 3 cuts of its faces together."]}}